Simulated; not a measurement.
{"formula": "Ni7P3", "space_group": "R-3", "property": "optical response and colour of a metal", "method": {"name": "r²SCAN", "program": "dft", "known_error": "In our tests on 21 metals, its reflectance near 633 nm missed the measured one by 4 percentage points in the median, but by 19 to 28 in copper, TiN and AuAl₂, and in an earlier test by 38 in VN."}, "notes": ["The spectrum is that of independent particles, without local fields or spin–orbit coupling. The free electrons' damping isn't calculated, but taken as 0.1 eV. The transitions between bands are smeared by 0.1 eV, and their lifetimes, which would smooth peaks and dips, are left out.", "A reflectance is a flat surface's at normal incidence, and the colour is that of its mirror reflection in daylight. They and ε are means over polarisations. The film is free-standing and has that mean ε, and the sunlight is AM1.5G. The sphere is far smaller than the wavelength, and a value for a range is a mean over photon energy.", "The lowest plasmon is taken as the first energy at which ε₁ rises through zero with an ε₂ under 2, or under 5 if that zero is sharp. The strongest peak of energy loss can lie far higher. Over 8 eV ε₁ often grazes zero, so the plasmon can be many eV wide, and another zero could have counted. Its energy hasn't been tested against measurement."], "structure": {"cell": {"a": 10.907, "c": 6.505}, "sites": [["Ni", "6c", 0, 0, 0.1839], ["Ni", "18f", 0.03, 0.2392, 0.3724], ["Ni", "18f", 0.0752, 0.5681, 0.6565], ["P", "18f", 0.0131, 0.1936, 0.7112]], "relaxed_in": "r²SCAN", "starting_structure": "a guess, made by putting other elements into another crystal's structure, and relaxing or resizing it with learned potentials"}, "values": {"unscreened_plasma_energy_of_free_electrons_eV": 2.71, "least_unscreened_plasma_energy_over_polarisations_eV": 2.6, "polarisation_of_plasmon_and_onset": "along c", "lowest_plasmon_eV": 20.86, "interband_onset_eV": null, "reflectance_percent": {"450 nm": 43, "550 nm": 48, "633 nm": 55, "650 nm": 56}, "permittivity_at_633_nm": {"ε1": -3.4, "ε2": 16}, "interband_ε2": {"0.5 eV": 76, "0.75 eV": 52, "1 eV": 35, "1.25 eV": 29, "1.5 eV": 26, "2 eV": 15, "3 eV": 12, "5 eV": 8.2}, "plasmonic_quality_−ε1/ε2_at_633_nm": 0.21, "colour_CIELAB": {"L*": 75, "a*": 3, "b*": 6, "C*": 7}, "sunlight_absorbed_by_an_opaque_piece_percent": 43, "daylight_through_a_10_nm_film_percent": 32, "width_of_hyperbolic_range_eV": 0.0, "absorption_of_a_small_sphere_in_water_um2_per_um3": {"400 to 700 nm": 18, "700 to 1350 nm": 5.4}, "mean_interband_ε2_from_800_to_2500_nm": 40}, "ground_state": {"method": "r²SCAN", "program": "dft", "energy_above_hull_meV_per_atom": 31, "magnetic_order": "none"}, "notes_on_the_results": {"notes": ["The free electrons' plasma energy is 2.71 eV (2.6 across c and 2.9 along c). The plasmon is given for light polarised along c, where the crystal conducts best. That polarisation's ε₁ first rises through zero at 2.46 eV, but with an ε₂ of 12 that is too damped to count as a plasmon. The lowest zero that is sharp, or has little loss, is the plasmon at 20.86 eV.", "For light polarised along c, the ε₂ of the transitions between bands is already over 1 at 0.3 eV, the lowest energy that is looked at, so no onset is given. A clear window, in which it stays under 1 just above the plasmon, is looked for only where the plasmon lies under 5 eV.", "The absorption of a small sphere of it in water has no strong, clear peak between 0.5 and 5 eV, but rises to 55 μm² per μm³ by 5 eV. The sphere's plasmon needs ε₁ near −3.5 and a small ε₂.", "From 7.28 eV to 7.68 eV, ε₁ is negative for one polarisation and positive for another, and that is the widest of several such stretches. But to count as hyperbolic it has to be larger in size than ε₂ in both, and no such range is 0.05 eV wide. Within that stretch it comes nearest at 7.41 eV, where ε is −0.42 + 5.3i across c and 0.41 + 5.0i along c."]}, "run_times": {"this_property": ["r²SCAN single point with independent-particle optics (20 atoms, 256 k-points, 286 bands, k·p interpolation between the k-points): 1.8 min on 16 vCPUs (Intel Xeon)."]}}